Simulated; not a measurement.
{"material": "RuAl(110) on Sc-ended ScB₂(0001) (aluminium diboride structure)", "family": "metal films on borides", "design": {"metal": "RuAl(110)", "substrate": "ScB2(0001):Sc"}, "interface": "RuAl(110) on Sc-ended ScB₂(0001) (aluminium diboride structure)", "metal_structure": "caesium chloride", "model": "A clean film on a clean face, at 0 K. It is strained to a common cell with at least six of its atoms to a layer, and never to a smaller one or a multiple of that, even where the two lattices match, so it usually meets the face at many different sites. The work of adhesion is the work to part them, or twice the metal's surface energy if that is less. The contact angle follows from it by the Young–Dupré equation.", "method": "r²SCAN+rVV10 with PAW at 450 eV, in the DFT code. The learned potential PET-MAD searched for the face's reconstruction and the film's placing, and DFT relaxed the lowest that it found, with the ceramic's lower half held and the film's outer layers rigid. There is no dipole correction. Each material's crystal and surface energy, and an insulator's band edges, were calculated once beforehand, and aren't among this design's timed runs.", "check_against_measurements": {"summary": "The work of adhesion was compared with published wetting, mostly read at second hand (Samsonov 1973, Passerone 2006 and 2007, and others). Nearly all is of liquid drops, whose works were divided by 0.78, the median ratio of the liquids' measured tensions to the calculated surface energies. On 18 pairs, changes were 1.21 J/m² off, against 1.36 for predicting none. All 18 were calculated to wet fully, though 13 were measured at over 90°, perhaps on oxidised faces. Each value is then twice the metal's surface energy, whatever the substrate. With one disputed pair, Cu on TiB₂, the method is no better than predicting no change. The height is unchecked. Those pairs are all on TiB₂, ZrB₂ and HfB₂, so the other borides are unchecked, as are films of Sb, Bi and compounds.", "properties": {"work of adhesion": {"bar": "missed, with an error in a change of 1.21 J/m² where at most 0.45 was allowed, and 55% of signs right where 80% were needed", "least_change_taken_as_resolved": "1.3 J/m²"}}}, "known_limit": "The work to part is the strained film's, while the metal's surface energy is the unstrained one. The contact angle, the cap on the work of adhesion and any interface energy therefore mix the two, and may be biased where the strain changes the film's area by over 5%, as it does in this cell. The size of that bias wasn't calculated.", "warnings": ["This face's ending names its highest atoms, or an ionic crystal's highest cation, which needn't make up its whole outer plane.", "The film is perfectly ordered, and none of its elements is let gather at a face. Its contact angle is only formal."], "work_of_adhesion_J_per_m2": 4.07, "work_to_part_J_per_m2": 4.07, "work_to_part_before_sides_relax_J_per_m2": 4.31, "work_to_part_by_PET_MAD_J_per_m2": 3.78, "given_back_as_sides_relax_J_per_m2": {"film": 0.19, "ceramic": 0.04}, "contact_angle_degrees": 60, "metal_surface_energy_J_per_m2": 2.7, "ceramic_surface_energy_mean_of_both_faces_J_per_m2": 3.67, "first_layer_above_highest_ceramic_atom_angstrom": 2.33, "first_layer_to_nearest_ceramic_atom": {"Al–B": {"least_angstrom": 4.2, "mean_angstrom": 4.35, "film_atoms": 7, "film_atoms_near_the_least": 7, "near_means_within_angstrom": 0.35}, "Al–Sc": {"least_angstrom": 2.73, "mean_angstrom": 2.85, "film_atoms": 7, "film_atoms_near_the_least": 7, "near_means_within_angstrom": 0.35}, "Ru–B": {"least_angstrom": 3.99, "mean_angstrom": 4.11, "film_atoms": 7, "film_atoms_near_the_least": 7, "near_means_within_angstrom": 0.35}, "Ru–Sc": {"least_angstrom": 2.49, "mean_angstrom": 2.61, "film_atoms": 7, "film_atoms_near_the_least": 7, "near_means_within_angstrom": 0.35}}, "in_the_top_angstrom_of_a_cell_of_the_bare_face": "1 Sc", "area_angstrom2": 93.9, "film_principal_strains": [0.0682, 0.0018], "angle_as_laid_between_film_shortest_in_plane_bond_and_face_shortest_repeat_degrees": 17.5, "k_mesh": [5, 2, 1], "crystals": ["ScB₂ is indexed in P6/mmm, with a = 3.139 Å, c = 3.518 Å, as DFT relaxed it. It started from the Crystallography Open Database's entry 1510831, which PET-MAD relaxed first.", "RuAl is indexed in Pm-3m, with a = 2.977 Å, as DFT relaxed it. It started from the Crystallography Open Database's entry 1527371, which PET-MAD relaxed first."], "structure_relaxed_by_PET_MAD": {"cell_angstrom": [[0.0, 5.438, 0.0], [-17.267, 2.719, 0.0], [0.0, 0.0, 28.346]], "elements": ["B", "B", "B", "B", "B", "B", "B", "B", "B", "B", "B", "B", "B", "B", "B", "B", "B", "B", "B", "B", "B", "B", "Sc", "Sc", "Sc", "Sc", "Sc", "Sc", "Sc", "Sc", "Sc", "Sc", "Sc", "B", "B", "B", "B", "B", "B", "B", "B", "B", "B", "B", "B", "B", "B", "B", "B", "B", "B", "B", "B", "B", "B", "Sc", "Sc", "Sc", "Sc", "Sc", "Sc", "Sc", "Sc", "Sc", "Sc", "Sc", "B", "B", "B", "B", "B", "B", "B", "B", "B", "B", "B", "B", "B", "B", "B", "B", "B", "B", "B", "B", "B", "B", "Sc", "Sc", "Sc", "Sc", "Sc", "Sc", "Sc", "Sc", "Sc", "Sc", "Sc", "Al", "Al", "Al", "Al", "Al", "Al", "Al", "Ru", "Ru", "Ru", "Ru", "Ru", "Ru", "Ru", "Al", "Al", "Al", "Al", "Al", "Al", "Al", "Ru", "Ru", "Ru", "Ru", "Ru", "Ru", "Ru", "Al", "Al", "Al", "Al", "Al", "Al", "Al", "Ru", "Ru", "Ru", "Ru", "Ru", "Ru", "Ru", "Al", "Al", "Al", "Al", "Al", "Al", "Al", "Ru", "Ru", "Ru", "Ru", "Ru", "Ru", "Ru"], "positions_angstrom": [[-14.131, 4.531, 5.5], [-15.701, 7.249, 5.5], [-10.992, 4.531, 5.5], [-12.562, 7.249, 5.5], [-7.852, 4.531, 5.5], [-9.422, 1.812, 5.5], [-4.713, 4.531, 5.5], [-6.283, 1.812, 5.5], [-0.004, 1.812, 5.5], [-1.574, 4.531, 5.5], [-3.143, 1.812, 5.5], [-12.558, 3.622, 5.5], [-14.128, 6.34, 5.5], [-9.419, 3.622, 5.5], [-10.988, 6.34, 5.5], [-6.279, 3.622, 5.5], [-7.849, 6.34, 5.5], [-3.14, 3.622, 5.5], [-4.71, 0.903, 5.5], [-15.698, 3.622, 5.5], [-0.0, 3.622, 5.5], [-1.57, 0.903, 5.5], [-14.129, 2.717, 7.097], [-15.699, 5.436, 7.097], [-10.99, 2.717, 7.097], [-12.559, 5.436, 7.097], [-7.85, 2.717, 7.097], [-9.42, 5.436, 7.097], [-4.711, 2.717, 7.097], [-6.28, 5.436, 7.097], [-0.002, 5.436, 7.097], [-1.571, 2.717, 7.097], [-3.141, 5.436, 7.097], [-14.127, 4.531, 8.917], [-15.697, 7.25, 8.917], [-10.988, 4.531, 8.917], [-12.558, 7.25, 8.917], [-7.849, 4.531, 8.917], [-9.418, 1.812, 8.917], [-4.709, 4.531, 8.917], [-6.279, 1.812, 8.917], [0.0, 1.812, 8.917], [-1.57, 4.531, 8.917], [-3.139, 1.812, 8.917], [-12.558, 3.625, 8.917], [-14.127, 6.344, 8.917], [-9.418, 3.625, 8.917], [-10.988, 6.344, 8.917], [-6.279, 3.625, 8.917], [-7.849, 6.344, 8.917], [-3.139, 3.625, 8.917], [-4.709, 0.906, 8.917], [-15.697, 3.625, 8.917], [-0.0, 3.625, 8.917], [-1.57, 0.906, 8.917], [-14.127, 2.724, 10.679], [-15.696, 5.439, 10.678], [-10.99, 2.719, 10.676], [-12.559, 5.441, 10.677], [-7.85, 2.727, 10.671], [-9.421, 5.44, 10.674], [-4.712, 2.727, 10.668], [-6.279, 5.448, 10.67], [-0.001, -0.004, 10.676], [-1.57, 2.715, 10.673], [-3.139, 5.439, 10.666], [-14.123, 4.537, 12.447], [-15.698, 7.248, 12.466], [-10.994, 4.52, 12.477], [-12.551, 7.256, 12.468], [-7.841, 4.553, 12.458], [-9.414, 1.808, 12.46], [-4.705, 4.544, 12.459], [-6.282, 1.838, 12.464], [-17.267, 4.513, 12.463], [-1.582, 4.512, 12.441], [-3.154, 1.808, 12.435], [-12.55, 3.626, 12.479], [-14.124, 6.357, 12.48], [-9.419, 3.619, 12.446], [-10.995, 6.335, 12.454], [-6.279, 3.649, 12.449], [-7.845, 6.358, 12.457], [-3.142, 3.624, 12.454], [-4.698, 0.921, 12.424], [-15.704, 3.618, 12.467], [-0.002, 3.598, 12.476], [-1.577, 0.887, 12.464], [-14.131, 2.796, 14.199], [-15.654, 5.429, 14.184], [-10.93, 2.645, 14.259], [-12.581, 5.471, 14.296], [-7.864, 2.787, 14.211], [-9.435, 5.4, 14.147], [-4.723, 2.738, 14.205], [-6.208, 5.508, 14.227], [-0.035, -0.079, 14.235], [-1.623, 2.673, 14.21], [-3.14, 5.451, 14.217], [-9.101, 5.874, 16.815], [-6.612, 7.649, 16.73], [-14.037, 7.249, 16.773], [-11.584, 9.369, 16.72], [-18.906, 9.003, 16.711], [-16.58, 10.882, 16.786], [-21.49, 12.376, 16.714], [-9.167, 8.508, 16.492], [-6.756, 4.872, 16.553], [-14.053, 10.052, 16.471], [-11.578, 6.619, 16.521], [-18.958, 11.787, 16.53], [-16.399, 8.202, 16.55], [-21.415, 9.612, 16.446], [-10.351, 7.571, 18.675], [-7.898, 9.449, 18.684], [-15.268, 9.121, 18.683], [-12.81, 11.044, 18.673], [-20.211, 10.673, 18.658], [-17.734, 7.215, 18.684], [-22.688, 8.676, 18.663], [-7.865, 6.769, 18.724], [-22.672, 11.402, 18.695], [-12.811, 8.335, 18.696], [-10.354, 10.28, 18.717], [-17.757, 9.909, 18.722], [-15.281, 6.376, 18.724], [-20.22, 7.96, 18.689], [-9.113, 5.803, 20.741], [-6.646, 7.745, 20.741], [-14.046, 7.356, 20.741], [-11.579, 9.298, 20.741], [-18.98, 8.91, 20.741], [-16.513, 10.852, 20.741], [-21.446, 12.405, 20.741], [-9.113, 8.521, 20.741], [-6.646, 5.026, 20.741], [-14.046, 10.075, 20.741], [-11.579, 6.579, 20.741], [-18.979, 11.629, 20.741], [-16.513, 8.133, 20.741], [-21.446, 9.687, 20.741], [-10.346, 7.55, 22.846], [-7.879, 9.492, 22.846], [-15.28, 9.104, 22.846], [-12.813, 11.046, 22.846], [-20.213, 10.658, 22.846], [-17.746, 7.162, 22.846], [-22.68, 8.716, 22.846], [-7.879, 6.774, 22.846], [-22.68, 11.434, 22.846], [-12.813, 8.327, 22.846], [-10.346, 10.269, 22.846], [-17.746, 9.881, 22.846], [-15.279, 6.385, 22.846], [-20.213, 7.939, 22.846]]}, "structure_relaxed_by_DFT": {"cell_angstrom": [[0.0, 5.438, 0.0], [-17.267, 2.719, 0.0], [0.0, 0.0, 28.346]], "elements": ["B", "B", "B", "B", "B", "B", "B", "B", "B", "B", "B", "B", "B", "B", "B", "B", "B", "B", "B", "B", "B", "B", "Sc", "Sc", "Sc", "Sc", "Sc", "Sc", "Sc", "Sc", "Sc", "Sc", "Sc", "B", "B", "B", "B", "B", "B", "B", "B", "B", "B", "B", "B", "B", "B", "B", "B", "B", "B", "B", "B", "B", "B", "Sc", "Sc", "Sc", "Sc", "Sc", "Sc", "Sc", "Sc", "Sc", "Sc", "Sc", "B", "B", "B", "B", "B", "B", "B", "B", "B", "B", "B", "B", "B", "B", "B", "B", "B", "B", "B", "B", "B", "B", "Sc", "Sc", "Sc", "Sc", "Sc", "Sc", "Sc", "Sc", "Sc", "Sc", "Sc", "Al", "Al", "Al", "Al", "Al", "Al", "Al", "Ru", "Ru", "Ru", "Ru", "Ru", "Ru", "Ru", "Al", "Al", "Al", "Al", "Al", "Al", "Al", "Ru", "Ru", "Ru", "Ru", "Ru", "Ru", "Ru", "Al", "Al", "Al", "Al", "Al", "Al", "Al", "Ru", "Ru", "Ru", "Ru", "Ru", "Ru", "Ru", "Al", "Al", "Al", "Al", "Al", "Al", "Al", "Ru", "Ru", "Ru", "Ru", "Ru", "Ru", "Ru"], "positions_angstrom": [[-14.131, 4.531, 5.5], [-15.701, 7.249, 5.5], [-10.992, 4.531, 5.5], [-12.562, 7.249, 5.5], [-7.852, 4.531, 5.5], [-9.422, 1.812, 5.5], [-4.713, 4.531, 5.5], [-6.283, 1.812, 5.5], [-0.004, 1.812, 5.5], [-1.574, 4.531, 5.5], [-3.143, 1.812, 5.5], [-12.558, 3.622, 5.5], [-14.128, 6.34, 5.5], [-9.419, 3.622, 5.5], [-10.988, 6.34, 5.5], [-6.279, 3.622, 5.5], [-7.849, 6.34, 5.5], [-3.14, 3.622, 5.5], [-4.71, 0.903, 5.5], [-15.698, 3.622, 5.5], [-0.0, 3.622, 5.5], [-1.57, 0.903, 5.5], [-14.129, 2.717, 7.097], [-15.699, 5.436, 7.097], [-10.99, 2.717, 7.097], [-12.559, 5.436, 7.097], [-7.85, 2.717, 7.097], [-9.42, 5.436, 7.097], [-4.711, 2.717, 7.097], [-6.28, 5.436, 7.097], [-0.002, 5.436, 7.097], [-1.571, 2.717, 7.097], [-3.141, 5.436, 7.097], [-14.127, 4.531, 8.917], [-15.697, 7.25, 8.917], [-10.988, 4.531, 8.917], [-12.558, 7.25, 8.917], [-7.849, 4.531, 8.917], [-9.418, 1.812, 8.917], [-4.709, 4.531, 8.917], [-6.279, 1.812, 8.917], [0.0, 1.812, 8.917], [-1.57, 4.531, 8.917], [-3.139, 1.812, 8.917], [-12.558, 3.625, 8.917], [-14.127, 6.344, 8.917], [-9.418, 3.625, 8.917], [-10.988, 6.344, 8.917], [-6.279, 3.625, 8.917], [-7.849, 6.344, 8.917], [-3.139, 3.625, 8.917], [-4.709, 0.906, 8.917], [-15.697, 3.625, 8.917], [0.0, 3.625, 8.917], [-1.57, 0.906, 8.917], [-14.13, 2.718, 10.66], [-15.694, 5.434, 10.659], [-10.988, 2.717, 10.666], [-12.56, 5.438, 10.67], [-7.849, 2.723, 10.66], [-9.422, 5.438, 10.655], [-4.712, 2.72, 10.657], [-6.279, 5.442, 10.66], [-0.002, -0.007, 10.661], [-1.569, 2.711, 10.657], [-3.14, 5.435, 10.656], [-14.122, 4.535, 12.427], [-15.703, 7.247, 12.451], [-11.001, 4.524, 12.445], [-12.564, 7.258, 12.443], [-7.839, 4.545, 12.426], [-9.415, 1.804, 12.432], [-4.704, 4.538, 12.442], [-6.279, 1.826, 12.435], [-17.265, 4.514, 12.45], [-1.576, 4.506, 12.416], [-3.148, 1.808, 12.41], [-12.555, 3.625, 12.44], [-14.125, 6.354, 12.442], [-9.421, 3.624, 12.43], [-10.994, 6.338, 12.435], [-6.28, 3.642, 12.424], [-7.848, 6.35, 12.459], [-3.142, 3.615, 12.422], [-4.704, 0.916, 12.41], [-15.71, 3.621, 12.428], [-0.008, 3.607, 12.425], [-1.574, 0.886, 12.444], [-14.157, 2.785, 14.168], [-15.661, 5.423, 14.142], [-10.943, 2.656, 14.21], [-12.579, 5.468, 14.249], [-7.859, 2.789, 14.172], [-9.438, 5.402, 14.121], [-4.717, 2.723, 14.158], [-6.205, 5.496, 14.177], [-0.053, -0.079, 14.183], [-1.616, 2.667, 14.145], [-3.13, 5.437, 14.182], [-9.097, 5.873, 16.79], [-6.619, 7.606, 16.679], [-14.028, 7.23, 16.74], [-11.577, 9.379, 16.672], [-18.883, 9.043, 16.643], [-16.581, 10.897, 16.75], [-21.506, 12.368, 16.672], [-9.161, 8.501, 16.429], [-6.773, 4.844, 16.514], [-14.061, 10.054, 16.412], [-11.563, 6.616, 16.469], [-18.952, 11.836, 16.463], [-16.374, 8.215, 16.503], [-21.41, 9.605, 16.404], [-10.346, 7.569, 18.621], [-7.891, 9.445, 18.638], [-15.267, 9.123, 18.634], [-12.809, 11.042, 18.616], [-20.204, 10.68, 18.602], [-17.736, 7.219, 18.628], [-22.685, 8.672, 18.612], [-7.858, 6.769, 18.686], [-22.669, 11.397, 18.647], [-12.81, 8.336, 18.645], [-10.346, 10.274, 18.67], [-17.756, 9.911, 18.674], [-15.287, 6.38, 18.682], [-20.213, 7.964, 18.63], [-9.111, 5.806, 20.674], [-6.644, 7.748, 20.674], [-14.044, 7.359, 20.674], [-11.577, 9.301, 20.674], [-18.977, 8.913, 20.674], [-16.511, 10.855, 20.674], [-21.444, 12.408, 20.674], [-9.111, 8.524, 20.674], [-6.644, 5.029, 20.674], [-14.044, 10.078, 20.674], [-11.577, 6.582, 20.674], [-18.977, 11.632, 20.674], [-16.511, 8.136, 20.674], [-21.444, 9.69, 20.674], [-10.344, 7.554, 22.779], [-7.877, 9.496, 22.779], [-15.277, 9.107, 22.779], [-12.811, 11.049, 22.779], [-20.211, 10.661, 22.779], [-17.744, 7.165, 22.779], [-22.677, 8.719, 22.779], [-7.877, 6.777, 22.779], [-22.677, 11.438, 22.779], [-12.811, 8.33, 22.779], [-10.344, 10.272, 22.779], [-17.744, 9.884, 22.779], [-15.277, 6.388, 22.779], [-20.211, 7.942, 22.779]]}, "run_times": ["search of a film's placings with PET-MAD (155 atoms): 73 s on 16 vCPUs (AMD EPYC).", "r²SCAN+rVV10 relaxation of a slab, 5 runs (56 to 155 atoms): 53 to 409 s each on 16 vCPUs (AMD EPYC, Intel Xeon)."]}